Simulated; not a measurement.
{"formula": "YIn2GaS6", "space_group": "C2/c", "property": "electric field gradients and quadrupole couplings", "method": {"name": "r²SCAN+rVV10", "program": "dft", "known_error": "In our tests on 74 crystals, 83 quadrupole couplings of various elements lay typically 10% from the measured ones, and within 25% four times in five, though small ones can be far off."}, "notes": ["The gradients are for atoms at rest. Vzz is the tensor's principal value of largest size. A coupling is the size of eQVzz/h, for the isotope's tabulated quadrupole moment Q (Stone, IAEA, INDC(NDS)-0833, 2021). A site's number counts its element's sites in the structure's order.", "Spin–orbit coupling is left out, which can move the gradients at and beside In. In our tests it moved some heavy elements' by next to nothing, and Bi's in Bi₂Se₃ by over half.", "The remaining notes are on the crystal's structure and ground state.", "The gap in r²SCAN+rVV10 is typically 20 to 30% too narrow, by our tests."], "caution": "Some of these results are doubtful; see the notes after them.", "structure": {"cell": {"a": 11.897, "b": 13.115, "c": 6.724, "beta": 111.69}, "sites": [["Y", "4e", 0, 0.0978, 0.25], ["In", "8f", 0.122, 0.4132, 0.1569], ["Ga", "4e", 0, 0.826, 0.25], ["S", "8f", 0.1183, 0.4102, 0.5272], ["S", "8f", 0.1243, 0.2282, 0.0777], ["S", "8f", 0.1309, 0.0645, 0.6717]], "relaxed_in": "r²SCAN+rVV10", "starting_structure": "a calculated one from the Alexandria database"}, "values": {"sites": {"Y": {"Vzz_1e21_V_per_m2": -5.03, "asymmetry": 0.53}, "In": {"Vzz_1e21_V_per_m2": -10.3, "asymmetry": 0.39, "isotope": "115In", "quadrupole_coupling_size_MHz": 193, "highest_NQR_line_MHz": 31.8}, "Ga": {"Vzz_1e21_V_per_m2": -5.59, "asymmetry": 0.45, "Vzz_axis": "at 19° to its shortest bond (to S)", "isotope": "69Ga", "quadrupole_coupling_size_MHz": 23.1, "highest_NQR_line_MHz": 11.9}, "S1": {"Vzz_1e21_V_per_m2": -6.24, "asymmetry": 0.86, "isotope": "33S", "quadrupole_coupling_size_MHz": 10.5, "highest_NQR_line_MHz": 5.85}, "S2": {"Vzz_1e21_V_per_m2": -11.4, "asymmetry": 0.76, "isotope": "33S", "quadrupole_coupling_size_MHz": 19.1, "highest_NQR_line_MHz": 10.4}, "S3": {"Vzz_1e21_V_per_m2": 6.86, "asymmetry": 0.6, "isotope": "33S", "quadrupole_coupling_size_MHz": 11.5, "highest_NQR_line_MHz": 6.09}}}, "ground_state": {"method": "r²SCAN+rVV10", "program": "dft", "energy_above_hull_meV_per_atom": 91, "magnetic_order": "none"}, "notes_on_the_results": {"notes": ["By Löwdin's projections, Ga's p orbital along the axis of Vzz holds 0.61 electrons, and the two across it 0.54 each on average. These counts move charge from anions to cations, so they compare only between sites with like neighbours, and to about 0.03 electron. In our tests an imbalance of under 0.2 electron followed the gradient poorly.", "Where the asymmetry is near 1, Vzz's sign and axis say little."]}, "run_times": {"this_property": ["r²SCAN+rVV10 single point with electric field gradients (20 atoms, 90 k-points): 14 s on 16 vCPUs (AMD EPYC).", "r²SCAN+rVV10 single point (20 atoms, 90 k-points): 17 s on 16 vCPUs (AMD EPYC).", "Together these used 8.3 vCPU-minutes."]}}